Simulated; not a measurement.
{"formula": "CsAuBr2Cl6", "space_group": "P1", "property": "Bader charges", "method": {"name": "r²SCAN+rVV10, with Bader's analysis of the density", "program": "our DFT code", "known_error": "In our tests on over 100 crystals, our DFT code's and VASP's mean charges of an element differed by 0.01 e in the median, and by about 0.3 e at most, in perchlorates, where our DFT code's match a calculation with all the electrons."}, "notes": ["Sites are numbered by element in the order of the structure's list, and are given only where an element's atoms differ by 0.05 e or more.", "A Bader charge is not an oxidation state: in a salt it's usually smaller, and in an alloy it also counts how the atoms share the space.", "Our own script averages the atoms' charges, and gives any maximum of the density on a bond between two like atoms of a non-metal or metalloid to those atoms.", "The values leave out spin–orbit coupling.", "The remaining notes are on the crystal's structure and ground state.", "In our tests on compounds of Rh, Ir, Pd, Pt or Au with oxygen or a halogen, the gap in r²SCAN+rVV10 was typically 30 to 50% narrower than HSE06's, which may itself be too wide."], "caution": "The crystal's structure or ground state is in some doubt; see the notes after the results.", "values": {"mean_charges_e": {"Cs": 0.89, "Au": 0.83, "Br": 0.15, "Cl": -0.34}, "charges_of_unlike_sites_e": {"Cl1": -0.32, "Cl2": -0.28, "Cl3": -0.38, "Cl4": -0.34, "Cl5": -0.3, "Cl6": -0.4}, "mean_basin_volumes_Å3": {"Cs": 38.0, "Au": 19.8, "Br": 33.5, "Cl": 29.7}}, "structure": {"cell": {"a": 7.313, "b": 7.45, "c": 7.222, "alpha": 64.86, "beta": 60.95, "gamma": 83.02}, "sites": [["Cs", "1a", 0, 0, 0], ["Au", "1a", 0.6429, 0.2509, 0.4864], ["Br", "1a", 0.4154, 0.7807, 0.2041], ["Br", "1a", 0.8846, 0.5252, 0.7441], ["Cl", "1a", 0.3662, 0.3816, 0.4188], ["Cl", "1a", 0.4375, 0.1138, 0.0397], ["Cl", "1a", 0.5359, 0.9546, 0.527], ["Cl", "1a", 0.7141, 0.5455, 0.4868], ["Cl", "1a", 1.059, 0.5264, -0.0729], ["Cl", "1a", 0.9337, 0.1192, 0.5129]], "relaxed_in": "r²SCAN+rVV10", "starting_structure": "a calculated one from the Alexandria database"}, "ground_state": {"method": "r²SCAN+rVV10", "program": "our DFT code", "energy_above_hull_meV_per_atom": 33, "magnetic_order": "none"}, "notes_on_the_results": {"notes": ["The basins leave out 2% of the cell, where the density is under 0.001 electrons per bohr³.", "The remaining notes are on the crystal's structure and ground state.", "The crystal's relaxation moved far from the starting structure."]}, "run_times": {"this_property": ["Our DFT code, r²SCAN+rVV10 single point with Bader charges (10 atoms, 5×5×5 k-mesh): 22 s on 16 vCPUs (Intel Xeon)."]}}